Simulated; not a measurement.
{"guest": "H", "face": "CoSi₂(110)", "about": "H on the face and between the atoms under it. That bears on whether it gathers at the face of a growing film of CoSi2, or is buried in it. The face was cut from the crystal with a = 5.35 Å, with Co and Si outermost.", "coverage": "1 H atom in the cell, or 1.2 on each nm²", "method": "Plane-wave PAW DFT in VASP 6.6.1, with its usual datasets at 450 eV. rev-vdW-DF2 made the structures, from the proposals of the learned potential PET-MAD. RPBE, BEEF-vdW and r²SCAN+rVV10 are single points on those, with all lengths scaled to each one's own lattice. The face is an ideal one, in a small cell with no other defect, and energies are electronic unless they say otherwise. The slab is Co24Si48, 9.5 Å thick with its lowest 24 atoms held, in a cell of 0.81 nm² by 23 Å. Its k-mesh is 2×2 shifted for structures and 4×4 shifted for energies, which are extrapolated from a Gaussian smearing of 0.2 eV, and have a dipole correction. The slab's runs have no spin, and each state was tested for a magnet from one start in rev-vdW-DF2. Against rev-vdW-DF2's, lengths are +0.7% in RPBE, +0.2% in BEEF-vdW, -0.7% in r²SCAN+rVV10. A depth is measured from the surface that a ball of radius 4 Å traces as it rolls over the film's nuclei. An atom is on the face where that is negative, shallow down to 2.15 Å, and deep from there to 4.3 Å.", "search": "PET-MAD relaxed 224 starts of the atom, on the face and under it, and found 16 minima that leave the other atoms on their sites. DFT relaxed the lowest few of each zone, and also started in up to three shallow holes where PET-MAD has no minimum. A zone's state is the lowest that ended there. Any structure in which whole planes of the film had slid was set aside, even if lower, since these values are for the unfaulted film. PET-MAD then tried 44 bands between near minima, and 48 pushes of the atom. A top is the highest saddle that DFT converged on the lowest route that was found between two states, and was followed down on both sides. A route may begin at any site on the face whose depth is less than −0.8 Å, since moves along the face are taken to be easier. A lower state or route may exist, and a hop this near the face needn't have the bulk's barrier.", "known_errors": ["Our check against measurements, mostly quoted ones, had only lone atoms in pure metals, with no halogen and only two on a lattice site. It added the interstitials' zero-point energies. For the deepest H's energy against the enthalpy of solution in the bulk, in 14 cases (H), rev-vdW-DF2 was off by a mean 0.11 eV (24% of their mean size), and by 21% in the changes between them, which met our mark. The first figure is 42% in RPBE, 52% in BEEF-vdW and 23% in r²SCAN+rVV10. For the face's state against the deepest, beside the enthalpy of segregation, in 15 cases (C, S, Si and H), rev-vdW-DF2 was off by a mean 0.29 eV (23% of their mean size), and by 56% in the changes between them, which missed our mark. The first figure is 25% in RPBE, 25% in BEEF-vdW and 30% in r²SCAN+rVV10. Those on a lattice site were off by 0.70 eV (50%) and 0.75 eV (79%), against measurements that we had marked beforehand as weak.", "For the barriers against measured ones, most of which are of diffusion in the bulk and were set beside the inner hop's, in 15 cases (C, H, N and O), rev-vdW-DF2 was off by a mean 0.24 eV (18% of their mean size), and by 34% in the changes between them, which missed our mark. The first figure is 17% in RPBE, 19% in BEEF-vdW and 19% in r²SCAN+rVV10.", "In random samples, the differences between a case's states and tops moved by a mean 0.01 eV (1% of their mean size) and at most 0.10 eV, in 174 cases, with two more k-points each way in rev-vdW-DF2. Lone atoms' formation energies then moved by a mean 0.01 eV (1% of their mean size) and at most 0.14 eV, in 171 cases. The Bader charges' grid wasn't tested.", "Our DFT code, a second code with its own datasets, differed on the energies between states and tops by a mean 0.02 eV (1% of their mean size) and at most 0.14 eV, in 122 cases, and in r²SCAN+rVV10 by a mean 0.02 eV (1% of their mean size) and at most 0.15 eV, in 122 cases. It didn't repeat the formation energies.", "On lattice sites, a larger slab moved those differences in rev-vdW-DF2 by a mean 0.11 eV (13% of their mean size) and at most 0.53 eV, in 18 cases, and the formation energies by a mean 0.09 eV (5% of their mean size) and at most 0.59 eV, in 20 cases.", "Between the atoms, a larger slab moved those differences in rev-vdW-DF2 by a mean 0.08 eV (4% of their mean size) and at most 0.37 eV, in 9 cases, and the formation energies by a mean 0.05 eV (4% of their mean size) and at most 0.20 eV, in 9 cases.", "With three times the starts, on the same potential, 1 of 119 states and 1 of 15 tops were new or over 0.05 eV lower."], "states": {"on the face": {"formation_energy_eV": {"from": "½ H2, in the gas", "rev-vdW-DF2": -0.25, "RPBE": -0.12, "BEEF-vdW": -0.1, "r²SCAN+rVV10": -0.36, "range": "0.26 eV, 125% of their mean size", "signs": "agree"}, "in_rev-vdW-DF2": {"depth_Å": -1.31, "height_over_the_clean_face's_outermost_atoms_Å": 0.98, "nearest_neighbours_Å": {"Co": [1.64], "Si": [1.68]}, "bader_charge_e": -0.45, "largest_move_of_a_film_atom_Å": 0.15, "strain_energy_of_the_film_without_its_guests_on_the_structures_mesh_eV": 0.08, "wavenumbers_cm-1": "467 1068 1393", "it_and_its_neighbours_Å": "H 0.00 0.00 0.98; Co 0.19 1.32 0.03; Si 1.07 -0.90 0.04"}}, "shallow": {"formation_energy_eV": {"from": "½ H2, in the gas", "rev-vdW-DF2": 0.76, "RPBE": 0.89, "BEEF-vdW": 0.94, "r²SCAN+rVV10": 0.81, "range": "0.18 eV, 21% of their mean size", "signs": "agree"}, "energy_over_that_on_the_face_eV": {"rev-vdW-DF2": 1.0, "RPBE": 1.01, "BEEF-vdW": 1.05, "r²SCAN+rVV10": 1.17, "range": "0.17 eV, 16% of their mean size", "signs": "agree"}, "in_rev-vdW-DF2": {"depth_Å": 0.7, "height_over_the_clean_face's_outermost_atoms_Å": -0.96, "nearest_neighbours_Å": {"Co": [1.49], "Si": [1.93, 1.93]}, "bader_charge_e": -0.27, "largest_move_of_a_film_atom_Å": 0.25, "strain_energy_of_the_film_without_its_guests_on_the_structures_mesh_eV": 0.25, "wavenumbers_cm-1": "647 704 1861", "it_and_its_neighbours_Å": "H 0.00 0.00 -0.96; Co -1.00 0.70 -0.10; Si 1.39 0.83 0.09; Si -0.33 -1.59 0.09"}}, "deep": {"formation_energy_eV": {"from": "½ H2, in the gas", "rev-vdW-DF2": 0.79, "RPBE": 0.9, "BEEF-vdW": 0.95, "r²SCAN+rVV10": 0.8, "range": "0.16 eV, 19% of their mean size", "signs": "agree"}, "energy_over_that_on_the_face_eV": {"rev-vdW-DF2": 1.04, "RPBE": 1.01, "BEEF-vdW": 1.05, "r²SCAN+rVV10": 1.16, "range": "0.15 eV, 14% of their mean size", "signs": "agree"}, "in_rev-vdW-DF2": {"depth_Å": 2.44, "height_over_the_clean_face's_outermost_atoms_Å": -3.08, "nearest_neighbours_Å": {"Co": [1.47]}, "bader_charge_e": -0.22, "largest_move_of_a_film_atom_Å": 0.21, "strain_energy_of_the_film_without_its_guests_on_the_structures_mesh_eV": 0.21, "wavenumbers_cm-1": "606 642 2043", "it_and_its_neighbours_Å": "H 0.00 0.00 -3.08; Co -0.86 0.61 -2.06"}}}, "barriers": {"rates": "By transition-state theory for one atom, at kT/h over the highest in free energy of the top and the two states, with no tunnelling or count of equivalent paths. Only that atom vibrates, harmonically and as in rev-vdW-DF2, with modes under 50 cm⁻¹ raised to that. At a top it has the two modes across its own motion.", "°C": [200, 300, 400], "from the face to the shallow state": {"route": "PET-MAD's route has 1 saddle. DFT tried the tops of 3 routes.", "inward": {"barrier_eV": {"rev-vdW-DF2": 1.06, "RPBE": 1.07, "BEEF-vdW": 1.09, "r²SCAN+rVV10": 1.21, "range": "0.15 eV, 14% of their mean size"}, "rev-vdW-DF2_zero_point_change_to_the_top_eV": -0.04, "rev-vdW-DF2_prefactor_at_300_°C_per_s": "8.5e+12", "log10_rate_constant_per_s": {"rev-vdW-DF2": [2.0, 4.0, 5.3], "RPBE": [2.0, 3.9, 5.3], "BEEF-vdW": [1.6, 3.7, 5.1], "r²SCAN+rVV10": [0.3, 2.6, 4.2], "range": [1.7, 1.4, 1.1]}}, "outward": {"barrier_eV": {"rev-vdW-DF2": 0.06, "RPBE": 0.05, "BEEF-vdW": 0.05, "r²SCAN+rVV10": 0.04, "range": "0.02 eV, of values near zero"}, "rev-vdW-DF2_zero_point_change_to_the_top_eV": -0.06, "rev-vdW-DF2_prefactor_at_300_°C_per_s": "9.0e+12", "log10_rate_constant_per_s": {"rev-vdW-DF2": [12.9, 13.0, 13.0], "RPBE": [13.0, 13.0, 13.0], "BEEF-vdW": [13.0, 13.1, 13.1], "r²SCAN+rVV10": [13.0, 13.1, 13.1], "range": [0.1, 0.1, 0.1]}}, "top_in_rev-vdW-DF2": {"depth_Å": 0.43, "height_over_the_clean_face's_outermost_atoms_Å": -0.7, "nearest_neighbours_Å": {"Co": [1.56], "Si": [1.88, 1.88]}, "bader_charge_e": -0.25, "largest_move_of_a_film_atom_Å": 0.39, "strain_energy_of_the_film_without_its_guests_on_the_structures_mesh_eV": 0.28, "wavenumbers_cm-1": "948 1309", "it_and_its_neighbours_Å": "H 0.00 0.00 -0.70; Co -1.15 0.81 -0.03; Si 1.19 1.21 0.11; Si -0.74 -1.52 0.11"}, "minima_on_its_two_sides_in_rev-vdW-DF2": {"outer": {"is": "shallow", "depth_Å": 0.36, "eV_against_the_top_on_the_structures_mesh": -0.03}, "inner": {"is": "shallow", "depth_Å": 0.7, "eV_against_the_top_on_the_structures_mesh": -0.07}}}, "from the shallow state to the deep state": {"route": "PET-MAD's route has 4 saddles, of which DFT tried the highest 4. DFT tried the tops of 3 routes.", "inward": {"no_single_barrier_or_rate": "On PET-MAD the route passes a minimum 1.2 eV under this state, at a depth of -1.3 Å, from which it has to climb 1.4 eV. If it is that deep, it would hold the atom, and the top's height wouldn't give the time that this way takes.", "top_over_this_state_eV": {"rev-vdW-DF2": 0.26, "RPBE": 0.21, "BEEF-vdW": 0.21, "r²SCAN+rVV10": 0.2, "range": "0.06 eV, 27% of their mean size"}}, "outward": {"no_single_barrier_or_rate": "On PET-MAD the route passes a minimum 1.1 eV under this state, at a depth of -1.3 Å, from which it has to climb 1.3 eV. If it is that deep, it would hold the atom, and the top's height wouldn't give the time that this way takes.", "top_over_this_state_eV": {"rev-vdW-DF2": 0.23, "RPBE": 0.21, "BEEF-vdW": 0.2, "r²SCAN+rVV10": 0.21, "range": "0.03 eV, 14% of their mean size"}}, "top_in_rev-vdW-DF2": {"depth_Å": 2.17, "height_over_the_clean_face's_outermost_atoms_Å": -2.45, "nearest_neighbours_Å": {"Co": [1.58], "Si": [1.72, 1.73]}, "bader_charge_e": -0.47, "largest_move_of_a_film_atom_Å": 0.36, "strain_energy_of_the_film_without_its_guests_on_the_structures_mesh_eV": 0.46, "wavenumbers_cm-1": "1261 1398", "it_and_its_neighbours_Å": "H 0.00 0.00 -2.45; Co 1.25 0.84 -1.99; Si -1.13 1.01 -1.64; Si 0.74 -0.28 -3.98"}, "minima_on_its_two_sides_in_rev-vdW-DF2": {"outer": {"is": "shallow", "depth_Å": 1.6, "eV_against_the_top_on_the_structures_mesh": -0.26}, "inner": {"is": "deep", "depth_Å": 2.36, "eV_against_the_top_on_the_structures_mesh": -0.02}}}}, "run_times": ["rev-vdW-DF2 single points on a crystal at several volumes in VASP (3 atoms): 390 s on 16 vCPUs (AMD EPYC).", "RPBE single points on a crystal at several volumes in VASP (3 atoms): 37 s on 16 vCPUs (AMD EPYC).", "BEEF-vdW single points on a crystal at several volumes in VASP (3 atoms): 445 s on 16 vCPUs (AMD EPYC).", "r²SCAN+rVV10 single points on a crystal at several volumes in VASP (3 atoms): 148 s on 16 vCPUs (AMD EPYC).", "a search with the learned potential PET-MAD, 6 runs (72 to 73 atoms): 23 to 2,112 s each on 16 vCPUs (AMD EPYC, Intel Xeon).", "rev-vdW-DF2 relaxation of a slab in VASP, with the learned potential PET-MAD choosing the steps, 13 runs (72 to 73 atoms): 238 to 948 s each on 16 vCPUs (AMD EPYC, Intel Xeon).", "rev-vdW-DF2 single point on a slab in VASP, with Bader's charges by critic2, 7 runs (72 to 73 atoms): 427 to 827 s each on 16 vCPUs (AMD EPYC, Intel Xeon).", "RPBE, BEEF-vdW and r²SCAN+rVV10 single points on a slab in VASP, 6 runs (72 to 73 atoms): 2,119 to 3,510 s each on 16 vCPUs (AMD EPYC, Intel Xeon).", "rev-vdW-DF2 test for spin in VASP (72 atoms): 1,066 s on 16 vCPUs (AMD EPYC).", "rev-vdW-DF2 test for spin, force constants of a guest, and single point without it in VASP, 5 runs (73 atoms): 1,044 to 1,638 s each on 16 vCPUs (AMD EPYC, Intel Xeon).", "rev-vdW-DF2 search for a saddle in VASP, with the learned potential PET-MAD choosing the steps, 9 runs (73 atoms): 465 to 794 s each on 16 vCPUs (AMD EPYC, Intel Xeon).", "rev-vdW-DF2 relaxations from a saddle's two sides in VASP, with the learned potential PET-MAD choosing the steps, 2 runs (73 atoms): 624 to 714 s each on 16 vCPUs (AMD EPYC).", "rev-vdW-DF2 relaxation of a molecule, and its single points in four functionals, in VASP (2 atoms): 132 s on 16 vCPUs (AMD EPYC)."]}